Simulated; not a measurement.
{"formula": "Mg2Ge", "space_group": "Fm-3m", "property": "relaxed structure and ground state", "method": {"name": "revPBE+D3", "program": "dft", "in_general": "The crystal is relaxed with density functional theory in a plane-wave PAW code, using revPBE+D3, with spin. That is revPBE, a GGA functional, with the D3(BJ) correction for dispersion forces. DFT starts from a learned potential's guess (PET-MAD or PET-OMat) where that lies near the starting structure, and from the starting structure too where the guess goes far. A few collinear magnetic orders are tried wherever a moment survives, and the relaxation keeps the starting symmetry unless such an order lowers it. All this is at 0 K, for perfectly ordered crystals, without zero-point energy, spin–orbit coupling or a Hubbard U."}, "values": {"volume_Å3_per_atom": 20.67, "density_g_per_cm3": 3.25, "formation_energy_eV_per_atom": -0.284, "band_gap_eV": 0.12, "least_direct_gap_eV": 1.39, "magnetic_order": "none"}, "structure": {"cell": {"a": 6.283}, "sites": [["Mg", "8c", 0.25, 0.25, 0.25], ["Ge", "4a", 0, 0, 0]], "relaxed_in": "revPBE+D3", "starting_structure": "a measured one from the Crystallography Open Database", "before_relaxation": {"space_group": "Fm-3m", "cell": {"a": 6.378}, "sites": [["Mg", "8c", 0.25, 0.25, 0.25], ["Ge", "4a", 0, 0, 0]]}}, "measured": ["Measured at an unlisted temperature: a = 6.378 Å (Wyckoff, Crystal Structures, volume 1, 1963; COD 9009014). That cell is probably in the old kX units, and so may be 0.2% too short. The relaxed volume is 4.4% smaller."], "notes_on_the_results": {"notes": ["Relaxed Mg₂Ge: space group Fm-3m, 3 atoms in the primitive cell, 20.67 Å³ per atom, 3.25 g/cm³", "Neighbours: Mg has 4 Ge at 2.72 Å and 6 Mg at 3.14 Å. Ge has 8 Mg at 2.72 Å [cube].", "Formation energy: −0.284 eV per atom, from hcp Mg (space group P6_3/mmc) and Ge (space group Fd-3m).", "Magnetism: no moments survive from a start with parallel spins.", "Band gap (revPBE+D3): 0.12 eV, indirect, from Γ to X. The least direct gap is 1.39 eV, at Γ."]}, "run_times": {"this_calculation": ["The learned potential PET-MAD, first guess at the structure, which DFT may not use (3 atoms): 15 s on 4 vCPUs (AMD EPYC).", "revPBE+D3 single point, 4 runs (3 atoms): from 1 s (5×5×5 k-mesh, spin-polarised) to 3 s (6×6×6 k-mesh, spin-polarised, light settings) on 4 vCPUs (Intel Xeon), summing to 8 s.", "revPBE+D3 relaxation (3 atoms, 7×7×7 k-mesh, 5 steps): 9 s on 4 vCPUs (Intel Xeon).", "revPBE+D3 single point with band energies, 5 runs (3 atoms, 7×7×7 k-mesh): from 1 s (bands at 11 k-points) to 2 s (bands at 12 k-points) on 4 vCPUs (Intel Xeon), summing to 7 s.", "s-dftd3, D3 dispersion energies at several volumes (3 atoms): 1 s on 4 vCPUs (AMD EPYC).", "Together these used 2.7 vCPU-minutes."]}}